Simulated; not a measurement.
{"formula": "Na6CoCl8", "space_group": "R-3m", "property": "orbital make-up of the electronic states", "method": {"name": "r²SCAN+U (U = 2.3 eV on Co), with Löwdin's projections of the states", "program": "our DFT code", "known_error": "In our tests on eleven compounds of Cr to Ni, VASP's U, which acts on other orbitals than our DFT code's, gave the d states 1 to 9 points more of the valence edge, in one made the lowest empty state another band's, and moved the d states' centre up by up to 0.4 eV and the anion's p down by up to 0.6 in the five where those were compared, while another choice of orbitals often changes a share by 10 to 60% of itself."}, "notes": ["Our DFT code projects the states on free atoms' orbitals, made orthogonal by Löwdin's method, and our own script averages over energy, so counts and shares are approximate.", "A shell's centre is the mean energy of the middle 80% of its filled states, over all its element's atoms, and its marks are the means around their 10% and 90% points. Its count includes its share of the bonds, so a formally empty shell has one too.", "Energies are from the valence-band top, and states are counted down to −12 eV, or −17 for Cl 3p. A shell may have gaps between its marks, so its centre is a mean and needn't be a level. Weight in a distant band can pull a mark far out, and the centre too.", "The U lowers the filled states of the shell that it acts on and raises the empty ones, so these figures depend on its size.", "The shares of the highest filled and the lowest empty state are means over any states that are degenerate with them. Those within 0.3 eV can differ, since a flatter band nearby can outweigh that state.", "The rest of the states lies in shells that aren't named, such as most elements' outer s, or in no orbital, as between the atoms. Most metals' empty p shells aren't projected on, so their neighbours' counts and shares take in part of that weight.", "The remaining notes are on the crystal's structure and ground state.", "In our tests on five chlorides and bromides, the gap in r²SCAN with a U was up to 1.5 eV too narrow.", "r²SCAN+U can choose the wrong magnetic order, or give one to a crystal that really has none.", "With a U, an order of the d orbitals can distort a crystal far more than it really does."], "caution": "The crystal's structure or ground state is in some doubt; see the notes after the results.", "values": {"filled_shells": {"Co 3d": {"electrons_per_atom": 7.2, "centre_eV": -2.63, "lower_mark_eV": -4.2, "upper_mark_eV": -0.3}, "Cl 3p": {"electrons_per_atom": 5.7, "centre_eV": -1.42, "lower_mark_eV": -2.6, "upper_mark_eV": -0.6}}, "shares_within_0.3_eV_of_the_valence_band_top_percent": {"Cl 3p": 67, "Co 3d": 32, "the rest": 1}, "shares_within_0.3_eV_of_the_conduction_band_bottom_percent": {"Co 3d": 95, "Cl 3p": 3, "the rest": 2}, "shares_of_the_highest_filled_state_percent": {"Cl 3p": 83, "Co 3d": 16, "the rest": 1}, "shares_of_the_lowest_empty_state_percent": {"Co 3d": 95, "Cl 3p": 3, "the rest": 2}}, "structure": {"cell": {"a": 7.878, "c": 19.206}, "sites": [["Na", "9d", 0.5, 0, 0.5], ["Na", "9e", 0.5, 0, 0], ["Co", "3a", 0, 0, 0], ["Cl", "6c", 0, 0, 0.2499], ["Cl", "18h", 0.1497, 0.8503, 0.0745]], "relaxed_in": "r²SCAN+U (U = 2.3 eV on Co)", "starting_structure": "a calculated one, made by putting other elements into a structure from the Materials Project or the Crystallography Open Database and relaxing it with the learned potential PET-OMat"}, "ground_state": {"method": "r²SCAN+U", "program": "our DFT code", "energy_above_hull_meV_per_atom": 2, "magnetic_order": "antiferromagnetic", "kind_of_order_is_decided_in_this_method": false}, "notes_on_the_results": {"notes": ["The remaining notes are on the crystal's structure and ground state.", "The crystal's structure is within 0.1 Å of space group Fm-3m.", "The crystal's relaxation began in space group Fm-3m with 15 atoms in the primitive cell, and didn't keep that symmetry.", "The magnetic order is undecided, since the lowest states are too close to rank with confidence. The spins lie 7.9 Å or more apart and hardly couple, so they would be paramagnetic at all but the lowest temperatures.", "The electrons with a U may settle in several states, and this is the lowest that a search found in this cell."]}, "run_times": {"this_property": ["Our DFT code, r²SCAN+U single point with density of states (30 atoms, 48 k-points, 245-point k-mesh for the density of states, spin-polarised): 1.9 min on 16 vCPUs (Intel Xeon)."]}}